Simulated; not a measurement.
{"formula": "Ti2InC", "space_group": "P6_3/mmc", "property": "the optical frequencies, with the atoms that move in each", "method": {"name": "lattice dynamics at Γ, starting from the crystal as relaxed in optB88-vdW", "program": "VASP 6.6.1", "run_in": "optB88-vdW", "as_run": ["VASP calculated the vibrations at Γ from displacements in optB88-vdW, for the relaxed crystal."], "in_general": "The harmonic frequencies at the zone centre of the primitive cell are calculated in the ground state's own method and magnetic order, for a metal or an insulator. They leave out the longitudinal shift, anharmonicity and the rest of the zone, so they can't show that a crystal is stable. Against 15 or more crystals' measurements, r²SCAN's and HSE06's highest frequency was typically 2 or 3% off, more if soft. Our DFT code gives the force constants, or VASP the forces on displaced atoms, from which our own scripts take them. The scripts impose the crystal's symmetry and the acoustic sum rule, and find the modes."}, "notes": ["VASP calculated the vibrations at Γ from displacements in optB88-vdW, for the relaxed crystal."], "values": {"lowest_optical_vibration_at_Γ_in_cm⁻¹": 65, "highest_vibration_at_Γ_without_the_longitudinal_shift_in_cm⁻¹": 622}, "structure": {"cell": {"a": 3.142, "c": 14.121}, "sites": [["Ti", "4f", "1/3", "2/3", 0.5787], ["In", "2c", "1/3", "2/3", 0.25], ["C", "2a", 0, 0, 0]], "relaxed_in": "optB88-vdW", "starting_structure": "a calculated one from the Materials Project"}, "notes_on_the_results": {"notes": ["Optical vibrations at Γ in cm⁻¹, each with the element that has the largest share of its kinetic energy: 65 (×2, 100% In), 83 (×2, 89% Ti), 95 (×2, 48% In), 125 (98% In), 143 (90% Ti), 194 (48% In), 254 (×2, 100% Ti), 258 (×2, 100% Ti), 359 (100% Ti), 368 (98% Ti), 569 (89% C), 578 (90% C), 620 (×2, 89% C), 622 (×2, 89% C).", "Each element's frequency in cm⁻¹, if one of its atoms moved in every primitive cell, all in step, with the other atoms held, as a root mean square over sites and directions: Ti 260, In 95 and C 573. That leaves out the forces between an atom and its own copies, the nearest 3.1 Å away, so an atom that moved alone could be far faster. The root mean square of all the frequencies at Γ, with the three acoustic ones as zero, is 344 cm⁻¹."]}, "run_times": {"this_calculation": ["VASP, optB88-vdW forces in one displaced cell for Γ phonons, 5 runs (8 atoms, 1,024 k-points): 4.0 to 14 min each on 16 vCPUs, summing to 45 min."]}}